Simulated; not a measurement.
{"material": "amorphous Zr₀.₉Si₀.₁O₁.₇₁N₀.₁₉ on monolayer WS₂", "family": "amorphous insulators on monolayer channels", "design": {"channel": "WS2", "host": "Zr", "guest": "Si", "share": 0.1, "nitrogen": 0.1}, "what": "one periodic stack of amorphous Zr₀.₉Si₀.₁O₁.₇₁N₀.₁₉ and monolayer WS₂, with two interfaces", "formula": "W12Zr35H8N8O70S24Si4", "method": "A stack is periodic, with one perfect trigonal prismatic sheet of 12 formula units between the two faces of a film of the insulator. The film was melted and quenched alone by the learned potential PET-MAD, with every mass set to 25 u, and four hydrogens on each face, which extra anions balance (two H₂O in an oxide). Restraints kept it within 21 Å, the anions apart, and each hydrogen on an anion near its face. That potential, with D3's dispersion, laid the sheet on the film and set the stack's height. Then r²SCAN+rVV10 relaxed its atoms for up to about eight steps at Γ, and r²SCAN at one other k-point lined up the sheet and the film's middle by the potentials at their atoms. The insulator's edges are medians over 6 cells of the glass alone, which PET-MAD quenched and r²SCAN relaxed. They are from PBE0 with 1/ε∞ of exact exchange, in one snapshot of PET-MAD's zero-point and 300 K vibrations. The sheet is cut from the 2H crystal, as r²SCAN+rVV10 relaxes that. Its edges are the free sheet's in HSE06, each moved as spin–orbit coupling moves r²SCAN's. The code is our DFT code, but for the crystal, the spin–orbit shifts and the glass's ε∞, which are VASP's.", "check_against_measurements": {"summary": "This method failed its check, against 20 barriers for holes by photoemission on MoS₂ and WS₂ of one or more layers. A change of insulator was 1.31 eV off (root mean square), where 0.5 was allowed and predicting no change gives 1.28. The values were 1.0 eV off, and the worst, one each of TiO₂ and ZnO, 2.5 eV. Three changes of channel on silica were 0.95 eV off, against 0.57. Six conduction edges by internal photoemission were from 0.4 eV too low to 1.4 eV too high. These figures are from before hydrogen was tethered to the anions in the melt. The channel's gap, which the barrier for electrons subtracts, is unchecked, as are the density, the permittivity and the bonds.", "properties": {}}, "caveats": ["The barriers rest on the dipoles of the film's faces, which the potential and the assumed amount of hydrogen set, and the standard errors leave that out. The potential feels no long-range field, and nothing keeps a film unpolarised. So a stack's barriers are for the film's middle, between faces whose own can differ by 2 eV. An insulator that is grown on a sheet may meet it quite differently, and its screening of the sheet's gap isn't included.", "A stack has a gap if r²SCAN gives it over 0.3 eV at its one k-point. The others are averaged in, and the mean is unsound if they are the majority.", "By our own rule, a cell is partly crystallised if its cations' strongest Bragg peak is over half a perfect crystal's. Glassy ones have 0.15 to 0.4 of it, and some lie between.", "The hybrid's gaps of these glasses can miss those of real films by about 2 eV either way. Silica's is 9.9 eV against a measured 8.9 (Afanas'ev and Stesmans, 2000).", "The quick quench leaves defects in some films, such as molecules of water, or silicon with under four anions."], "against_photoemission": "This very pair wasn't compared. In the check's ZrO₂ on monolayer WS₂, the barrier for holes is 0.57 eV below one group's measured value. Nitrogen moves the valence edge, and this design may miss by another amount.", "this_stack": {"electron_barrier_ev": 1.698, "hole_barrier_ev": 1.363, "r2scan_gap_at_one_k_point_ev": 2.129}, "mean_of_all_stacks": {"electron_barrier_ev": 1.427, "hole_barrier_ev": 1.63, "percent_with_a_gap": 100.0}, "partly_crystallised": false, "strongest_bragg_peak_of_the_cations": 0.212, "closest_pair_across_without_hydrogen": {"atoms": "S–O", "angstrom": 3.06}, "hydrogens_on_no_anion": 0, "oxygens_with_two_or_more_hydrogens": 0, "silicons_with_under_four_anions": 0, "quench_ps": 14.4, "structure_from_learned_potential": {"lattice_angstrom": [[10.97, 0.0, 0.0], [-5.485, 9.5, 0.0], [0.0, 0.0, 25.683]], "sites_fractional": [["W", 0.164, 0.6707, 0.0558], ["S", 0.8301, 0.3368, 0.9955], ["S", 0.8294, 0.3381, 0.1171], ["W", 0.33, 0.0044, 0.0559], ["S", 0.9965, 0.6706, 0.9952], ["S", 0.9963, 0.6716, 0.1151], ["W", 0.1636, 0.1714, 0.0564], ["S", 0.8293, 0.838, 0.9958], ["S", 0.8295, 0.8374, 0.1165], ["W", 0.3292, 0.5035, 0.0569], ["S", 0.9963, 0.1709, 0.9958], ["S", 0.9962, 0.1703, 0.1174], ["W", 0.4961, 0.8374, 0.0562], ["S", 0.1631, 0.5033, 0.9957], ["S", 0.1628, 0.5051, 0.1176], ["W", 0.4965, 0.3376, 0.0563], ["S", 0.1637, 0.0053, 0.9951], ["S", 0.1638, 0.0047, 0.1164], ["W", 0.6624, 0.6702, 0.0561], ["S", 0.3301, 0.3381, 0.9957], ["S", 0.3303, 0.3375, 0.1175], ["W", 0.8297, 0.0047, 0.0564], ["S", 0.4948, 0.6698, 0.9959], ["S", 0.4971, 0.6716, 0.1171], ["W", 0.6631, 0.1707, 0.0563], ["S", 0.3302, 0.8373, 0.9952], ["S", 0.3291, 0.8376, 0.1166], ["W", 0.8288, 0.503, 0.0557], ["S", 0.4971, 0.1713, 0.9953], ["S", 0.4965, 0.1709, 0.117], ["W", 0.9971, 0.839, 0.0556], ["S", 0.6628, 0.5044, 0.9952], ["S", 0.6642, 0.5051, 0.1168], ["W", 0.9964, 0.3374, 0.0568], ["S", 0.6629, 0.0036, 0.9956], ["S", 0.6627, 0.0038, 0.1172], ["Zr", 0.6328, 0.2111, 0.3172], ["Zr", 0.292, 0.1945, 0.3225], ["O", 0.9009, 0.0878, 0.5906], ["O", 0.5528, 0.2604, 0.6655], ["O", 0.3626, 0.7498, 0.8432], ["Si", 0.5962, 0.4882, 0.4557], ["O", 0.4116, 0.1185, 0.2956], ["O", 0.3958, 0.7555, 0.293], ["Zr", 0.0818, 0.194, 0.5314], ["Zr", 0.6227, 0.5438, 0.3222], ["Zr", 0.8758, 0.5921, 0.4149], ["O", 0.3424, 0.9187, 0.3944], ["Zr", 0.9419, 0.8926, 0.3036], ["Zr", 0.8477, 0.0208, 0.4361], ["O", 0.9776, 0.5694, 0.2271], ["O", 0.1333, 0.3731, 0.3696], ["O", 0.8727, 0.1783, 0.3834], ["O", 0.5844, 0.1106, 0.506], ["O", 0.0563, 0.7702, 0.4294], ["Zr", 0.17, 0.0399, 0.7499], ["O", 0.031, 0.5401, 0.4688], ["N", 0.3503, 0.0193, 0.6045], ["Zr", 0.125, 0.9774, 0.4192], ["Zr", 0.3216, 0.8507, 0.6585], ["N", 0.1101, 0.8448, 0.8016], ["O", 0.6135, 0.7819, 0.7689], ["N", 0.6653, 0.5374, 0.3968], ["O", 0.896, 0.4402, 0.3801], ["O", 0.6999, 0.5672, 0.6443], ["O", 0.2613, 0.9834, 0.4801], ["Si", 0.8835, 0.2637, 0.7268], ["O", 0.5259, 0.9713, 0.7688], ["O", 0.8266, 0.0075, 0.2962], ["O", 0.4249, 0.4993, 0.827], ["Si", 0.5825, 0.9601, 0.5133], ["O", 0.2987, 0.203, 0.6974], ["Zr", 0.2243, 0.756, 0.4636], ["O", 0.6567, 0.8993, 0.3902], ["O", 0.3663, 0.0677, 0.8052], ["O", 0.4148, 0.3995, 0.3094], ["O", 0.5767, 0.6548, 0.5738], ["O", 0.5038, 0.3247, 0.4692], ["Zr", 0.5154, 0.7018, 0.8346], ["O", 0.1066, 0.8184, 0.643], ["O", 0.5787, 0.9443, 0.5758], ["O", 0.7495, 0.29, 0.7294], ["O", 0.8961, 0.5239, 0.581], ["Zr", 0.3133, 0.8473, 0.7916], ["O", 0.7484, 0.5557, 0.4879], ["Zr", 0.7491, 0.8627, 0.5794], ["O", 0.2999, 0.1637, 0.3989], ["O", 0.7838, 0.2421, 0.5985], ["O", 0.7227, 0.8227, 0.6596], ["Si", 0.9287, 0.245, 0.6081], ["O", 0.4938, 0.6503, 0.3572], ["Zr", 0.1348, 0.9124, 0.5731], ["O", 0.8918, 0.6659, 0.335], ["O", 0.1504, 0.944, 0.3343], ["O", 0.5643, 0.3255, 0.5738], ["O", 0.9912, 0.9405, 0.7122], ["Zr", 0.5177, 0.1386, 0.7359], ["Zr", 0.3759, 0.379, 0.7639], ["O", 0.5624, 0.0069, 0.3039], ["N", 0.9002, 0.8098, 0.5818], ["N", 0.0725, 0.3574, 0.5721], ["Zr", 0.6429, 0.9185, 0.7146], ["O", 0.5105, 0.571, 0.4727], ["O", 0.8824, 0.6215, 0.7189], ["Zr", 0.9346, 0.5204, 0.2987], ["O", 0.9328, 0.9369, 0.3857], ["O", 0.6951, 0.4179, 0.2939], ["O", 0.3118, 0.9715, 0.718], ["Zr", 0.3157, 0.8938, 0.3211], ["O", 0.2052, 0.2011, 0.7914], ["O", 0.9421, 0.2142, 0.4773], ["O", 0.5527, 0.0275, 0.671], ["O", 0.5694, 0.5361, 0.7248], ["O", 0.4601, 0.7623, 0.6698], ["O", 0.2357, 0.712, 0.7327], ["O", 0.7146, 0.7416, 0.2907], ["O", 0.014, 0.3866, 0.7581], ["N", 0.6947, 0.9039, 0.4924], ["O", 0.2581, 0.3357, 0.4997], ["O", 0.1499, 0.6656, 0.3282], ["Zr", 0.7257, 0.5279, 0.5704], ["O", 0.6547, 0.7774, 0.8896], ["Zr", 0.4574, 0.1339, 0.4492], ["Zr", 0.5038, 0.6018, 0.663], ["O", 0.8394, 0.2901, 0.2891], ["O", 0.8213, 0.0978, 0.7327], ["Zr", 0.2762, 0.5756, 0.3357], ["O", 0.1893, 0.6264, 0.6328], ["N", 0.3156, 0.4805, 0.7097], ["O", 0.0976, 0.135, 0.2962], ["O", 0.3788, 0.4236, 0.6117], ["O", 0.1781, 0.12, 0.58], ["N", 0.0037, 0.8727, 0.2306], ["O", 0.0219, 0.0268, 0.4768], ["O", 0.5948, 0.1995, 0.3906], ["Zr", 0.6951, 0.4536, 0.7113], ["Zr", 0.6142, 0.8532, 0.3143], ["Zr", 0.0873, 0.5537, 0.565], ["O", 0.4444, 0.8573, 0.4767], ["O", 0.9706, 0.3053, 0.6686], ["Zr", 0.5114, 0.737, 0.4336], ["Zr", 0.0066, 0.3714, 0.426], ["O", 0.5418, 0.3215, 0.767], ["O", 0.1231, 0.4297, 0.2773], ["Zr", 0.3641, 0.2271, 0.6248], ["Zr", 0.5768, 0.1383, 0.6], ["Zr", 0.1594, 0.5137, 0.7042], ["O", 0.297, 0.6452, 0.4136], ["Zr", 0.9044, 0.7723, 0.6675], ["O", 0.1519, 0.7579, 0.5359], ["O", 0.2812, 0.6167, 0.5222], ["Zr", 0.9671, 0.2159, 0.3133], ["Zr", 0.3706, 0.5078, 0.541], ["H", 0.9541, 0.7812, 0.2104], ["H", 0.1236, 0.4544, 0.2412], ["H", 0.993, 0.5993, 0.1912], ["H", 0.075, 0.9469, 0.2063], ["H", 0.0235, 0.7567, 0.788], ["H", 0.0877, 0.8635, 0.8383], ["H", 0.7283, 0.8052, 0.9147], ["H", 0.3916, 0.1302, 0.8344]]}, "structure_after_r2scan": {"lattice_angstrom": [[10.97, 0.0, 0.0], [-5.485, 9.5, 0.0], [0.0, 0.0, 25.683]], "sites_fractional": [["W", 0.1614, 0.6961, 0.0538], ["S", 0.8275, 0.3625, 0.9929], ["S", 0.8268, 0.3624, 0.1153], ["W", 0.3279, 0.0295, 0.0538], ["S", 0.9942, 0.6963, 0.9928], ["S", 0.9942, 0.6966, 0.1141], ["W", 0.1611, 0.1966, 0.0542], ["S", 0.8281, 0.8635, 0.9934], ["S", 0.8274, 0.8628, 0.1151], ["W", 0.3273, 0.5292, 0.0545], ["S", 0.9942, 0.1964, 0.9932], ["S", 0.9942, 0.1963, 0.1155], ["W", 0.4941, 0.8624, 0.0541], ["S", 0.161, 0.529, 0.9931], ["S", 0.1605, 0.5295, 0.1154], ["W", 0.4942, 0.3629, 0.0541], ["S", 0.1612, 0.0302, 0.9928], ["S", 0.1619, 0.0302, 0.1148], ["W", 0.6606, 0.696, 0.0539], ["S", 0.3276, 0.3632, 0.9931], ["S", 0.3277, 0.3625, 0.1155], ["W", 0.8275, 0.0297, 0.0543], ["S", 0.4929, 0.695, 0.9933], ["S", 0.4945, 0.6962, 0.1155], ["W", 0.661, 0.1959, 0.054], ["S", 0.3279, 0.8626, 0.9927], ["S", 0.3275, 0.8628, 0.1151], ["W", 0.8268, 0.5288, 0.0539], ["S", 0.4945, 0.1964, 0.9928], ["S", 0.4943, 0.1959, 0.1151], ["W", 0.9947, 0.8638, 0.054], ["S", 0.6604, 0.5294, 0.9928], ["S", 0.6609, 0.5295, 0.1152], ["W", 0.9938, 0.3628, 0.0543], ["S", 0.6608, 0.0287, 0.9929], ["S", 0.6607, 0.0293, 0.1153], ["Zr", 0.6622, 0.2273, 0.3289], ["Zr", 0.2978, 0.1978, 0.3261], ["O", 0.8994, 0.0787, 0.5906], ["O", 0.5545, 0.2491, 0.6663], ["O", 0.3646, 0.7334, 0.8442], ["Si", 0.596, 0.4914, 0.4555], ["O", 0.4311, 0.1327, 0.3049], ["O", 0.3927, 0.77, 0.2966], ["Zr", 0.0793, 0.1857, 0.5323], ["Zr", 0.6229, 0.5468, 0.3215], ["Zr", 0.8756, 0.5912, 0.4151], ["O", 0.342, 0.9226, 0.4008], ["Zr", 0.9444, 0.8925, 0.3039], ["Zr", 0.8493, 0.0196, 0.4348], ["O", 0.9833, 0.5662, 0.2231], ["O", 0.1281, 0.3698, 0.3685], ["O", 0.8635, 0.1749, 0.379], ["O", 0.5774, 0.0967, 0.5097], ["O", 0.0588, 0.7684, 0.428], ["Zr", 0.167, 0.0222, 0.7522], ["O", 0.0219, 0.536, 0.4618], ["N", 0.3457, 0.0092, 0.6073], ["Zr", 0.1284, 0.9751, 0.421], ["Zr", 0.3147, 0.8321, 0.6603], ["N", 0.1071, 0.8272, 0.8043], ["O", 0.6059, 0.761, 0.7666], ["N", 0.6644, 0.5416, 0.3966], ["O", 0.8664, 0.4242, 0.378], ["O", 0.7017, 0.5543, 0.6444], ["O", 0.2547, 0.9808, 0.4858], ["Si", 0.8815, 0.2455, 0.7276], ["O", 0.5243, 0.9579, 0.7696], ["O", 0.8321, 0.0096, 0.2937], ["O", 0.4295, 0.4835, 0.8288], ["Si", 0.5796, 0.9472, 0.5143], ["O", 0.308, 0.1867, 0.7011], ["Zr", 0.221, 0.7447, 0.4635], ["O", 0.6627, 0.896, 0.3885], ["O", 0.3637, 0.0532, 0.806], ["O", 0.4153, 0.4016, 0.3112], ["O", 0.5852, 0.6377, 0.571], ["O", 0.5067, 0.3299, 0.4725], ["Zr", 0.5166, 0.6859, 0.8339], ["O", 0.1059, 0.7976, 0.6402], ["O", 0.5759, 0.9286, 0.5769], ["O", 0.7474, 0.2713, 0.73], ["O", 0.8867, 0.5118, 0.5779], ["Zr", 0.3132, 0.8319, 0.7936], ["O", 0.7479, 0.5578, 0.4879], ["Zr", 0.7502, 0.8514, 0.5795], ["O", 0.3006, 0.1647, 0.4027], ["O", 0.7783, 0.2308, 0.6025], ["O", 0.7192, 0.8077, 0.6594], ["Si", 0.9244, 0.2342, 0.609], ["O", 0.4956, 0.6531, 0.3527], ["Zr", 0.1395, 0.9074, 0.5713], ["O", 0.8911, 0.6692, 0.3349], ["O", 0.163, 0.9483, 0.3343], ["O", 0.5528, 0.3047, 0.5747], ["O", 0.9922, 0.9214, 0.7122], ["Zr", 0.5109, 0.1236, 0.7362], ["Zr", 0.3785, 0.3615, 0.7661], ["O", 0.5781, 0.0215, 0.3104], ["N", 0.9077, 0.8105, 0.5825], ["N", 0.0619, 0.3467, 0.5712], ["Zr", 0.6381, 0.9038, 0.7139], ["O", 0.5039, 0.5682, 0.4715], ["O", 0.8873, 0.6027, 0.7166], ["Zr", 0.9334, 0.5263, 0.2964], ["O", 0.9417, 0.9418, 0.3845], ["O", 0.6939, 0.4156, 0.2966], ["O", 0.3048, 0.9505, 0.7202], ["Zr", 0.3386, 0.9179, 0.3258], ["O", 0.2044, 0.1855, 0.793], ["O", 0.9478, 0.2127, 0.4736], ["O", 0.5456, 0.0097, 0.672], ["O", 0.5703, 0.5177, 0.7259], ["O", 0.4554, 0.7452, 0.6695], ["O", 0.2362, 0.6959, 0.735], ["O", 0.7195, 0.7454, 0.2892], ["O", 0.0118, 0.3646, 0.7605], ["N", 0.6972, 0.9008, 0.4914], ["O", 0.2631, 0.327, 0.5052], ["O", 0.1312, 0.6346, 0.3293], ["Zr", 0.7106, 0.5085, 0.5696], ["O", 0.657, 0.7613, 0.8908], ["Zr", 0.4544, 0.1346, 0.4556], ["Zr", 0.5046, 0.5876, 0.666], ["O", 0.8587, 0.3053, 0.2879], ["O", 0.8198, 0.0791, 0.7324], ["Zr", 0.2751, 0.5713, 0.3331], ["O", 0.1859, 0.6063, 0.636], ["N", 0.3177, 0.4668, 0.7134], ["O", 0.1033, 0.132, 0.297], ["O", 0.3794, 0.4169, 0.6136], ["O", 0.177, 0.1136, 0.5822], ["N", 0.009, 0.8678, 0.2312], ["O", 0.0189, 0.0203, 0.477], ["O", 0.596, 0.193, 0.4005], ["Zr", 0.6973, 0.4364, 0.7112], ["Zr", 0.6183, 0.8586, 0.3126], ["Zr", 0.0825, 0.5462, 0.5687], ["O", 0.4408, 0.841, 0.4792], ["O", 0.9703, 0.291, 0.6699], ["Zr", 0.5123, 0.7329, 0.4307], ["Zr", 0.9925, 0.3642, 0.4219], ["O", 0.5469, 0.3071, 0.7691], ["O", 0.1493, 0.42, 0.2723], ["Zr", 0.3623, 0.2171, 0.6259], ["Zr", 0.5715, 0.121, 0.6013], ["Zr", 0.1584, 0.4963, 0.7078], ["O", 0.3005, 0.6443, 0.4116], ["Zr", 0.9077, 0.7564, 0.6659], ["O", 0.1462, 0.7443, 0.5351], ["O", 0.2665, 0.5988, 0.5217], ["Zr", 0.9764, 0.218, 0.3103], ["Zr", 0.3703, 0.5036, 0.5423], ["H", 0.9469, 0.7873, 0.2069], ["H", 0.1327, 0.4509, 0.2392], ["H", 0.0325, 0.6436, 0.1994], ["H", 0.0959, 0.937, 0.2113], ["H", 0.0215, 0.7388, 0.79], ["H", 0.0828, 0.8425, 0.841], ["H", 0.7488, 0.8425, 0.8947], ["H", 0.3914, 0.1174, 0.8349]]}, "definitions": "The barrier for holes is the channel's valence edge less the insulator's, and that for electrons is the insulator's conduction edge less the channel's. By our own rule, the glass's valence edge passes over one filled level for every 20 anions, which in oxides usually puts it 0.2 to 0.7 eV under the highest, and with nitrogen can put it further. Its conduction edge passes over up to as many empty levels that are spread over fewer than ten atoms.", "run_times": ["r²SCAN and HSE06 on the channel in our DFT code, 2 runs (3 to 12 atoms): 22 to 28 s each on 16 vCPUs (AMD EPYC, Intel Xeon).", "melt, quench and vibrations of the glass with PET-MAD, 6 runs (102 atoms): 2,022 to 2,582 s each on 4 vCPUs (AMD EPYC).", "r²SCAN relaxation of the glass in our DFT code, 6 runs (102 atoms): 144 to 319 s each on 16 vCPUs (AMD EPYC, Intel Xeon).", "levels of the glass in our DFT code, once with HSE06 and twice with dielectric-dependent PBE0, 6 runs (102 atoms): 202 to 369 s each on 16 vCPUs (AMD EPYC).", "melt and quench of the film with PET-MAD, 16 runs (125 atoms): 2,022 to 3,255 s each on 4 vCPUs (AMD EPYC).", "relaxation of the sheet on the film with PET-MAD and D3, 16 runs (161 atoms): 455 to 691 s each on 4 vCPUs (AMD EPYC).", "r²SCAN+rVV10 relaxation of the stack in our DFT code, 16 runs (161 atoms): 67 to 342 s each on 16 vCPUs (AMD EPYC, Intel Xeon)."]}